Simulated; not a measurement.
{"formula": "Ba5Si2As", "space_group": "I4/mcm", "property": "magnetic ground state among collinear orders", "method": {"name": "r²SCAN", "program": "dft", "known_error": "On metals with no moment on V to Ni or in an f shell in our tests, it told rightly whether a magnet has a net moment or is an antiferromagnet in 4 of 7, gave moments to 7 of 18 that have no magnetic order, and made weak magnets' moments several times too large. Its competing phases and elements may have used any of our builds. Put on one zero, their energies agreed within 0.13 meV per atom in nine of ten, but about one magnetic run in fifty ended in another state."}, "notes": ["The moments are spins alone, and a site's is that within a sphere whose radius is about 0.4 of its atom's shortest bond.", "A label such as Ba2 counts that element's sites, in the structure's order.", "r²SCAN can give a metal moments that are too large, or that the real one lacks, and can choose the wrong order."], "caution": "Some of these results are doubtful; see the notes after them.", "values": {"magnetic_order": "antiferromagnetic", "kind_of_order_is_decided_in_this_method": false, "net_moment_μB_per_formula_unit": 0.0, "site_moments_μB": {"Ba2": [0.05, -0.05], "As": [0.01, -0.01]}, "list_of_orders": [{"order": "the ground state's order (spins opposed in none of the Ba2–Ba2 pairs at 3.80 Å, none at 4.55 Å and all at 4.59 Å)", "energy_meV_per_magnetic_atom": -4.1}, {"order": "spins opposed in all of the Ba2–Ba2 pairs at 3.80 Å, none at 4.55 Å and all at 4.59 Å", "energy_meV_per_magnetic_atom": -2.8}, {"order": "spins opposed in half of the Ba2–Ba2 pairs at 3.80 Å, none at 4.55 Å and all at 4.59 Å", "energy_meV_per_magnetic_atom": -2.7}, {"order": "spins opposed in half of the Ba2–Ba2 pairs at 3.80 Å, none at 4.55 Å and half at 4.59 Å", "energy_meV_per_magnetic_atom": -1.3}, {"order": "parallel spins", "energy_meV_per_magnetic_atom": 0}]}, "structure": {"cell": {"a": 8.613, "c": 15.892}, "sites": [["Ba", "4c", 0, 0, 0], ["Ba", "16l", 0.178, 0.678, 0.1441], ["Si", "8h", 0.3976, 0.8976, 0], ["As", "4a", 0, 0, 0.25]], "relaxed_in": "r²SCAN", "starting_structure": "a calculated one from the Alexandria database"}, "ground_state": {"method": "r²SCAN", "program": "dft", "energy_above_hull_meV_per_atom": 22}, "notes_on_the_results": {"notes": ["Another order may be lowest once the structure distorts, so the kind of order isn't decided.", "By their coarse meshes of k-points, the list's energies can be several meV off.", "Spins are parallel out to 4.55 Å, and opposed in all of the Ba2–Ba2 pairs at 4.58 Å and in all at 6.31 Å. Each spin is spread over several atoms or lies between them. The spin density's absolute value adds up to 0.98 μB per formula unit, and the moments within atomic spheres, without their signs, to 0.22. The state that counts as parallel spins has a net moment of 1.00 μB per formula unit.", "This is the lowest state found from 18 collinear starts. The list's distances and energies, per magnetic atom, are from rougher runs with fewer k-points, on the structure relaxed from parallel spins. With the two compared states relaxed and with the full k-points, this state lies 2.3 meV per magnetic atom below parallel spins. Most of the moment lies outside the spheres of the atoms that count as magnetic, so these energies aren't couplings between those atoms' spins. The list leaves out the starts that lost their opposed spins, or that were compared only on other k-points, and some higher states. On the structure relaxed from parallel spins, this order lies 2.2 meV per magnetic atom below them with the full k-points, and 2.1 below them with a finer mesh. The atoms that count as magnetic here are 4/5 of the Ba.", "In a separate calculation of a defect, with parallel spins, a supercell with the crystal's own composition relaxed to 5 meV per atom below this state, so the crystal has a lower form."]}}